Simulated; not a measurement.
{"formula": "Cu2In2Se3S", "space_group": "C2", "property": "a calculation that gave no result", "of": {"calculation": "band gap's change with temperature"}, "method": {"name": "the non-adiabatic theory of Allen, Heine and Cardona, with r²SCAN's electrons and harmonic phonons from displaced atoms in a supercell", "program": "dft"}, "notes": ["The remaining notes are on the crystal's structure and ground state.", "r²SCAN puts Cu's and Ag's filled d levels too high, so such a compound's gap is typically 0.6 to 1.1 eV too narrow, and can close."], "structure": {"cell": {"a": 12.878, "b": 5.727, "c": 5.736, "beta": 116.42}, "sites": [["Cu", "4c", 0.118, 0, 0.8516], ["In", "4c", 0.1237, 0.4808, 0.3776], ["Se", "2a", 0, 0.7674, 0], ["Se", "4c", 0.2502, 0.2362, 0.2175], ["S", "2b", 0, 0.215, 0.5]], "relaxed_in": "r²SCAN", "starting_structure": "a calculated one, made by putting other elements into a structure from the Materials Project or the Crystallography Open Database and relaxing it with the learned potential PET-OMat"}, "ground_state": {"method": "r²SCAN", "program": "dft", "energy_above_hull_meV_per_atom": 2, "magnetic_order": "none"}, "notes_on_the_results": {"notes": ["The long polar waves need the crystal's Born charges, which couldn't be had. In r²SCAN the least direct gap is under our limit of 0.3 eV, below which the response to a field may not be converged."]}, "run_times": {"this_calculation": ["r²SCAN single point, 8 runs (8 atoms, 200 k-points): 25 to 29 s each on 4 vCPUs (AMD EPYC), summing to 3.7 min.", "r²SCAN DFPT permittivity and Born charges with their ground state (8 atoms, 200 k-points, 10×10×10 k-mesh for the density and further k-points of its own for the field's response): 3.8 min on 16 vCPUs (AMD EPYC).", "The learned potential PET-OMAD, relaxation, and quasi-harmonic phonons in supercells (8-atom unit cell): 55 s on 4 vCPUs (Intel Xeon).", "r²SCAN single point with band energies, 7 runs (8 atoms, 128 k-points, bands at 172 k-points): 14 to 19 s each on 16 vCPUs (AMD EPYC), summing to 1.9 min.", "The learned potential PET-MAD, relaxation, and quasi-harmonic phonons in supercells (8-atom unit cell): 77 s on 4 vCPUs (Intel Xeon).", "Together these used 1.9 vCPU-hours."]}}